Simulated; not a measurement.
{"formula": "C10H10F2O4S2", "space_group": "P-1", "property": "relaxed structure and formation energy", "method": {"name": "r²SCAN+rVV10", "program": "dft", "known_error": "On molecular and organic crystals with hydrogen in our tests, none with a Hubbard U, it put 14 formation energies 0.1 eV per atom below their measured enthalpies, and made volumes 5% too small, on average. Its competing phases and elements may have used any of our builds. Put on one zero, their energies agreed within 0.13 meV per atom in nine of ten, but about one magnetic run in fifty ended in another state."}, "notes": ["The hull is built from a list of measured and predicted phases of these elements, in the same method. Most of those were relaxed by a learned potential and then loosely by DFT, which in a few left the potential's cell as it was.", "The formation energy leaves out zero-point energy, which matters with so much hydrogen.", "The cohesive energy is relative to free atoms, and not to free molecules.", "An organic compound can lie far above the hull and still keep, since its bonds change only over high barriers.", "The groups are judged by their atoms' distances, and leave out bonds to metals.", "A label such as C1 counts that element's sites, in the structure's order.", "The formation energy is relative to graphite, H₂ molecules, O₂ molecules, orthorhombic S₈ and F₂ molecules.", "Our list of phases has no other structure of this formula, so none was compared.", "In a crystal of molecules, the gap in r²SCAN+rVV10 was typically 35 to 45% narrower than by G₀W₀ in our tests."], "structure": {"cell": {"a": 5.111, "b": 7.211, "c": 15.193, "alpha": 87.77, "beta": 85.11, "gamma": 79.41}, "sites": [["C", "2i", 0.0332, 0.0616, 0.3078], ["C", "2i", 0.0836, 0.1937, 0.4502], ["C", "2i", 0.1596, 0.6851, 0.5553], ["C", "2i", 0.1467, 0.9184, 0.2399], ["C", "2i", 0.1738, 0.0712, 0.3821], ["C", "2i", 0.2119, 0.816, 0.6927], ["C", "2i", 0.2406, 0.6044, 0.0958], ["C", "2i", 0.2477, 0.5401, 0.1924], ["C", "2i", 0.3094, 0.6884, 0.6271], ["C", "2i", 0.3457, 0.7877, 0.075], ["H", "2i", 0.0394, 0.617, 0.0741], ["H", "2i", 0.2006, 0.1921, 0.5065], ["H", "2i", 0.2319, 0.5877, 0.5026], ["H", "2i", 0.1831, 0.4043, 0.2032], ["H", "2i", 0.3628, 0.8807, 0.2449], ["H", "2i", 0.3543, 0.8235, 0.0044], ["H", "2i", 0.3668, 0.4914, 0.0578], ["H", "2i", 0.4465, 0.5297, 0.2154], ["H", "2i", 0.4998, 0.5953, 0.6324], ["H", "2i", 0.4594, 0.2123, 0.9006], ["O", "2i", 0.0918, 0.6446, 0.3551], ["O", "2i", 0.1408, 0.0233, 0.9039], ["O", "2i", 0.2405, 0.2895, 0.7573], ["O", "2i", 0.2249, 0.156, 0.1079], ["S", "2i", 0.0318, 0.6953, 0.2654], ["S", "2i", 0.1214, 0.9834, 0.1227], ["F", "2i", 0.3616, 0.8237, 0.7607], ["F", "2i", 0.4074, 0.9519, 0.3875]], "relaxed_in": "r²SCAN+rVV10", "before_relaxation": {"source": "a measured one from the Crystallography Open Database", "space_group": "P-1", "cell": {"a": 5.257, "b": 7.332, "c": 15.474, "alpha": 87.61, "beta": 85.91, "gamma": 78.47}, "sites": [["C", "2i", 0.0449, 0.0662, 0.3093], ["C", "2i", 0.0967, 0.1898, 0.4491], ["C", "2i", 0.1394, 0.6899, 0.5558], ["C", "2i", 0.1571, 0.9263, 0.241], ["C", "2i", 0.1836, 0.0729, 0.3823], ["C", "2i", 0.1927, 0.8107, 0.6907], ["C", "2i", 0.257, 0.6246, 0.097], ["C", "2i", 0.2607, 0.5585, 0.1914], ["C", "2i", 0.2869, 0.6891, 0.626], ["C", "2i", 0.3501, 0.8078, 0.079], ["H", "2i", 0.095, 0.635, 0.076], ["H", "2i", 0.201, 0.184, 0.491], ["H", "2i", 0.205, 0.617, 0.513], ["H", "2i", 0.213, 0.448, 0.2], ["H", "2i", 0.334, 0.89, 0.242], ["H", "2i", 0.347, 0.842, 0.02], ["H", "2i", 0.387, 0.523, 0.062], ["H", "2i", 0.426, 0.547, 0.21], ["H", "2i", 0.451, 0.61, 0.633], ["H", "2i", 0.483, 0.191, 0.898], ["O", "2i", 0.1084, 0.6511, 0.3501], ["O", "2i", 0.1239, 0.0062, 0.9001], ["O", "2i", 0.2137, 0.2771, 0.7605], ["O", "2i", 0.2292, 0.1649, 0.1145], ["S", "2i", 0.0489, 0.7065, 0.2632], ["S", "2i", 0.1301, 0.9968, 0.127], ["F", "2i", 0.3414, 0.814, 0.7584], ["F", "2i", 0.4148, 0.9545, 0.387]]}}, "values": {"formation_energy_eV_per_atom": -0.43, "energy_above_hull_meV_per_atom": 285, "cohesive_energy_eV_per_atom": 4.71, "band_gap_eV": 4.17, "gap_is_direct": true, "least_direct_gap_eV": 4.17, "density_g_per_cm3": 1.79, "volume_Å3_per_atom": 9.79, "magnetic_order": "none", "covalent_groups_of_non_metals_per_formula_unit": {"C10H10F2O4S2": 1}, "dimensions_of_bonding": 0, "is_polar": false, "nearest_neighbours_Å": {"C–H": 1.08, "C–F": 1.34, "C–C": 1.38, "O–S": 1.44}, "neighbours": {"C1": "3 C (1 at 1.39, 1 at 1.40 and 1 at 1.49 Å)", "C2, C3 and C9": "1 H at 1.08 Å and 2 C at 1.38 to 1.39 Å (C–C–C 118 to 121°)", "C4": "1 H at 1.10 Å, 1 C at 1.49 Å and 2 S at 1.83 Å", "C5 and C6": "1 F at 1.34 Å and 2 C at 1.38 to 1.40 Å", "C7": "2 H at 1.09 Å (107° apart) and 2 C at 1.52 and 1.53 Å (C–C–C 114°)", "C8 and C10": "2 H at 1.09 Å (109° apart), 1 C at 1.52 to 1.53 Å and 1 S at 1.77 to 1.78 Å (C–C–S 111 to 114°)", "H1, H2, H3, H4, H5, H6, H7, H8, H9 and H10": "1 C at 1.08 to 1.10 Å", "O1, O2, O3 and O4": "1 S at 1.44 to 1.45 Å", "S1 and S2": "2 O at 1.44 to 1.45 Å (119° apart) and 2 C at 1.77 to 1.83 Å", "F1 and F2": "1 C at 1.34 Å"}, "lowest_mixture_of_other_formulas": [{"formula": "(H3O)F", "space_group": "Pnma", "share_of_atoms": 0.357, "formation_energy_eV_per_atom": -1.363, "structure_is_from": "the Materials Project"}, {"formula": "C", "share_of_atoms": 0.357}, {"formula": "H2O", "space_group": "R-3", "share_of_atoms": 0.214, "formation_energy_eV_per_atom": -1.067, "structure_is_from": "the Materials Project"}, {"formula": "S", "share_of_atoms": 0.071}], "energy_above_that_mixture_meV_per_atom": 285}, "measured": ["Measured at 296 K: a = 5.257 Å, b = 7.332 Å, c = 15.474 Å, α = 87.61°, β = 85.91° and γ = 78.47° (Adamson et al., Acta Crystallographica C, 1995; COD 2003343). The relaxed volume is 5.9% smaller. In the measured cell, the relaxed fractional coordinates put every atom but H within 0.19 Å of its measured place, and every H within 0.39 Å. A measured place of H is often rough, above all where it was found with X-rays, which hardly see H and put it too near the atom that it is bonded to."], "notes_on_the_results": {"notes": ["DFT reaches this structure both by itself and after a learned potential has taken the relaxation's first steps. No distortion of lower symmetry was looked for, except any that an order of spins or orbitals brings, so the crystal may be unstable against one.", "Its volume ends 6% smaller than in the measured structure from which it began. The calculation leaves out thermal and zero-point expansion.", "The strongest bonds, judged by their lengths, form separate C₁₀H₁₀O₄S₂F₂ groups, and the shortest contact between those is H–H at 2.14 Å. Between atoms other than H it is C–F at 2.95 Å.", "No moments survive from a start with parallel spins.", "The band gap is direct, at the zone-boundary point k = (0.5, 0, 0). The valence bands are as high at a point near k = (0.43, −0.17, 0.5), to within 0.01 eV. Here k is in the reciprocal axes of the conventional cell."]}, "run_times": {"relaxation_and_ground_state": ["The learned potential PET-MAD, first guess at the structure, which DFT may not use (56 atoms): 29 s on 4 vCPUs (AMD EPYC).", "r²SCAN+rVV10 single point, 2 runs (56 atoms, spin-polarised): 19 s (20 k-points) and 22 s (18 k-points) on 16 vCPUs (Intel Xeon).", "r²SCAN+rVV10 relaxation, 3 runs (56 atoms): from 36 s (12 k-points, 11 steps) to 40 s (18 k-points, 13 steps) on 16 vCPUs (Intel Xeon), summing to 1.9 min.", "r²SCAN+rVV10 single point with band energies, 3 runs (56 atoms, 24 k-points): from 18 s (bands at 15 k-points) to 23 s (bands at 38 k-points) on 16 vCPUs (Intel Xeon), summing to 62 s.", "Together these used 60 vCPU-minutes."]}}